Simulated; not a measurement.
{"formula": "Li2SO4·H2O", "space_group": "P2_1", "property": "the electronic and static permittivities, Born charges and optical vibrations at Γ", "method": {"name": "the dielectric response, starting from the crystal as relaxed in HSEsol", "program": "our DFT code", "run_in": "HSEsol", "as_run": ["Our DFT code calculated the response to a field and the vibrations at Γ by perturbation theory in HSEsol, for the relaxed crystal. The force constants come from a coarser k-mesh than usual, and are corrected by the change that r²SCAN shows between the two."], "by_quantity": ["birefringence: HSEsol, of the electrons alone, at long wavelengths; in size", "refractive index: HSEsol, of the electrons alone, at long wavelengths"], "in_general": "Perturbation theory gives the electronic permittivity and, except in most magnets, the Born charges. Where it can't take the ground state's functional, another stands in. Harmonic vibrations give the ions' part. Against measurements, r²SCAN's electronic permittivity was typically 5% off (HSE06's 2%), at worst 31% high or 66% low, and the top frequency 3%. Across 120 crystals, r²SCAN's static permittivity was typically 4% off below 20, and 21% above. Our DFT code gives the electrons' response and force constants. A repeat uses VASP. Our own scripts take slopes where runs give only forces or Berry phases, impose symmetry and sum rules, find the modes, and apply Gonze and Lee's formulas."}, "notes": ["Our DFT code calculated the response to a field and the vibrations at Γ by perturbation theory in HSEsol, for the relaxed crystal. The force constants come from a coarser k-mesh than usual, and are corrected by the change that r²SCAN shows between the two."], "values": {"electronic_permittivity": 2.16, "static_permittivity": 4.9, "refractive_index": 1.469, "birefringence": 0.031, "lowest_optical_vibration_at_Γ_in_cm⁻¹": 82, "highest_vibration_at_Γ_without_the_longitudinal_shift_in_cm⁻¹": 3627, "highest_vibration_at_Γ_with_the_longitudinal_shift_in_cm⁻¹": 3648}, "structure": {"cell": {"a": 5.444, "b": 4.79, "c": 8.117, "beta": 107.03}, "sites": [["Li", "2a", 0.0617, 0, 0.3953], ["Li", "2a", 0.1962, 0.5137, 0.0065], ["H", "2a", 0.47, 0.8672, 0.3176], ["H", "2a", 0.4901, 0.6132, 0.5447], ["S", "2a", 0.207, 0.0159, 0.7911], ["O", "2a", 0.068, 0.1268, 0.6202], ["O", "2a", 0.099, 0.1396, 0.9209], ["O", "2a", 0.1722, 0.7112, 0.7901], ["O", "2a", 0.415, 0.9424, 0.4127], ["O", "2a", 0.4789, 0.089, 0.8301]], "relaxed_in": "HSEsol", "starting_structure": "a measured one from the Crystallography Open Database"}, "notes_on_the_results": {"notes": ["Electronic permittivity ε∞, with the ions held: 2.20 along b, and from 2.11 to 2.16 in the plane of a and c, with a mean of 2.16. Well below the gap and above the vibrations, the mean gives a refractive index of 1.469, and the birefringence is 0.031.", "Born charges in e, as means over directions, with their range over an element's sites: Li +1.05 to +1.09, H +0.54 to +0.56, S +3.45, O −1.42 to −1.03.", "Static permittivity, with the ions free and the cell held: 6.00 along b, and from 4.04 to 4.63 in the plane of a and c, with a mean of 4.89. Of the 2.73 that the ions add to the mean, 0.32 comes from the vibration at 366 cm⁻¹ (kinetic energy 77% Li and 22% O). The lowest vibration that adds 0.1 or more is at 82 cm⁻¹ (85% O), and adds 0.19. The polar vibrations' mean frequency, weighted by what each adds and taken over inverse squares, is 210 cm⁻¹.", "Optical vibrations at Γ, without the longitudinal shift, run from 82 to 3627 cm⁻¹, and number 57. The lowest one's kinetic energy is 85% O, and the highest one's 93% H. With the field that a long polar wave brings, the highest frequency in any direction is 3648 cm⁻¹."]}, "run_times": {"this_calculation": ["Our DFT code, HSEsol DFPT Γ-point phonons with their ground state (20 atoms, 18 k-points): 15 min on 16 vCPUs (AMD EPYC).", "Our DFT code, r²SCAN DFPT Γ-point phonons with their ground state, 2 runs (20 atoms): 73 s (18 k-points) and 4.4 min (48 k-points) on 16 vCPUs.", "Our DFT code, HSEsol single point (20 atoms, 12 k-points): 23 s on 16 vCPUs (AMD EPYC).", "Our DFT code, HSEsol DFPT permittivity and Born charges with their ground state (20 atoms, 12 k-points): 96 s on 16 vCPUs (Intel Xeon).", "Together these used 6.1 vCPU-hours."]}}